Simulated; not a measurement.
{"formula": "YFe2Si2", "space_group": "I4/mmm", "property": "optical response and colour of a metal", "method": {"name": "r²SCAN", "program": "dft", "known_error": "In our tests on 21 metals, its reflectance near 633 nm missed the measured one by 4 percentage points in the median, but by 19 to 28 in copper, TiN and AuAl₂, and in an earlier test by 38 in VN."}, "notes": ["The spectrum is that of independent particles, without local fields or spin–orbit coupling. The free electrons' damping isn't calculated, but taken as 0.1 eV. The transitions between bands are smeared by 0.1 eV, and their lifetimes, which would smooth peaks and dips, are left out.", "A reflectance is a flat surface's at normal incidence, and the colour is that of its mirror reflection in daylight. They and ε are means over polarisations. The film is free-standing and has that mean ε, and the sunlight is AM1.5G. The sphere is far smaller than the wavelength, and a value for a range is a mean over photon energy.", "These are the figures of the magnetic order that is given, and can change much with that order. The plasma energy and colour can be far off if the moments are false.", "The lowest plasmon is taken as the first energy at which ε₁ rises through zero with an ε₂ under 2, or under 5 if that zero is sharp. The strongest peak of energy loss can lie far higher. Over 8 eV ε₁ often grazes zero, so the plasmon can be many eV wide, and another zero could have counted. Its energy hasn't been tested against measurement.", "The remaining notes are on the crystal's structure and ground state.", "r²SCAN can give a metal moments that are too large, or that the real one lacks, and can choose the wrong order."], "caution": "The crystal's structure or ground state is in some doubt; see the notes after the results.", "structure": {"cell": {"a": 3.863, "c": 10.456}, "sites": [["Y", "2a", 0, 0, 0], ["Fe", "4d", 0, 0.5, 0.25], ["Si", "4e", 0, 0, 0.3857]], "relaxed_in": "r²SCAN", "starting_structure": "a calculated one from the Materials Project"}, "values": {"unscreened_plasma_energy_of_free_electrons_eV": 3.94, "least_unscreened_plasma_energy_over_polarisations_eV": 3.49, "polarisation_of_plasmon_and_onset": "along c", "lowest_plasmon_eV": 16.87, "interband_onset_eV": null, "reflectance_percent": {"450 nm": 39, "550 nm": 46, "633 nm": 48, "650 nm": 48}, "permittivity_at_633_nm": {"ε1": 1.3, "ε2": 16}, "interband_ε2": {"0.5 eV": 40, "0.75 eV": 31, "1 eV": 25, "1.25 eV": 22, "1.5 eV": 20, "2 eV": 15, "3 eV": 12, "5 eV": 7.5}, "colour_CIELAB": {"L*": 73, "a*": 0, "b*": 7, "C*": 7}, "sunlight_absorbed_by_an_opaque_piece_percent": 48, "daylight_through_a_10_nm_film_percent": 32, "width_of_hyperbolic_range_eV": 0.0, "absorption_of_a_small_sphere_in_water_um2_per_um3": {"400 to 700 nm": 17, "700 to 1350 nm": 6.7}, "mean_interband_ε2_from_800_to_2500_nm": 27}, "ground_state": {"method": "r²SCAN", "program": "dft", "energy_above_hull_meV_per_atom": 0, "magnetic_order": "ferromagnetic"}, "notes_on_the_results": {"notes": ["The free electrons' plasma energy is 3.94 eV (3.5 across c and 4.7 along c). The plasmon is given for light polarised along c, where the crystal conducts best. That polarisation's ε₁ first rises through zero at 1.86 eV, but with an ε₂ of 11 that is too damped to count as a plasmon. The lowest zero that is sharp, or has little loss, is the plasmon at 16.87 eV.", "Up to 8 eV, the mean ε₂ of the transitions between bands has a local peak of 9.2 at 5.8 eV. For light polarised along c, the ε₂ of the transitions between bands is already over 1 at 0.3 eV, the lowest energy that is looked at, so no onset is given. A clear window, in which it stays under 1 just above the plasmon, is looked for only where the plasmon lies under 5 eV.", "At 633 nm, depending on the polarisation, it reflects 50% across c and 43% along c, a contrast of 8 points by the unrounded values.", "The absorption of a small sphere of it in water has no strong, clear peak between 0.5 and 5 eV, but rises to 55 μm² per μm³ by 5 eV. The sphere's plasmon needs ε₁ near −3.5 and a small ε₂.", "From 0.73 eV to 1.86 eV, ε₁ is negative for one polarisation and positive for another, and that is the widest of several such stretches. But to count as hyperbolic it has to be larger in size than ε₂ in both, and no such range is 0.05 eV wide. Within that stretch it comes nearest at 1.20 eV, where ε is 6.0 + 25i across c and −12 + 20i along c.", "The remaining notes are on the crystal's structure and ground state.", "Learned potentials relaxed some other structures of this formula and put them higher, and DFT didn't calculate them, so one may still be lower."]}, "run_times": {"this_property": ["r²SCAN single point with independent-particle optics (5 atoms, 1,125 k-points, 40 empty bands, spin-polarised): 4.8 min on 4 vCPUs (Intel Xeon)."]}}